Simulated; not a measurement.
{"what": "Modifying a surface, as before an etch: O replaced by 2 Cl, on bare hexagonal La₂O₃(0001)", "coverage": "7 exchanges in the cell, which is 5.8 per nm², or 7/9 for each (1×1) cell of the unreconstructed face", "series": "The coverage changes, through 1, 2, 4, 7 and 9 in the cell.", "method": "Plane-wave PAW DFT in our DFT code, with a smooth cutoff centred on 570 eV, a Γ-centred 2×2 mesh, a dipole correction, and Gaussian smearing of 0.02 eV, extrapolated to zero. Slabs and gases were relaxed in r²SCAN+rVV10. RPBE, rev-vdW-DF2 and HSE06 are single points on the r²SCAN+rVV10 structures and lattice, and of those only rev-vdW-DF2 has dispersion. The cell keeps the untreated lattice, so a modified layer can be strained. Energies have no zero-point, thermal or spin–orbit terms, and none is a barrier. Each slab's energy had a search for lower electronic states, spin-polarised ones included (a lighter one in HSE06). Each gas is the lowest of a few shapes, in each functional's own lowest spin, which needn't be the measured ground state.", "starting_surface": "La₃₆O₅₄, over 120.3 Å². The slab was cut from the bulk crystal, with 2 layers of five planes, of which the lowest is held. Its back is bare and relaxed.", "search": "Basin hopping with short anneals, on the learned potentials PET-MAD-XS and PET-MAD-S (1.6), which have no spin, tried 13,694 structures, with the added atoms on the surface, in its bonds and beneath it. From the lowest, 400 more were tried on another learned potential. The lowest structures at a neighbouring coverage (after a further search) and with other added elements were also tried here, first on a learned potential. The surface's own atoms could move, but none was added or lost beyond the exchange, which fixes only the net composition. A structure didn't count if a molecule had come off, if two like added atoms had bonded, if one lay among the held atoms, or if it stood over 6 Å above the starting top. DFT calculated 19 of them and relaxed 11, with PET-MAD-S choosing the optimiser's steps. The lowest in this cell needn't be the real surface's form, nor one that it can reach.", "known_errors": "This surface's values haven't been checked against measurements. On elemental metals, r²SCAN+rVV10 overbound 14 measured adatoms by a mean 12% of their bonds (0.41 eV), and RPBE erred by 5%. Against nine measured enthalpies of reactions among main-group gases, the bare electronic energies were off by a mean 2% (0.16 eV) in r²SCAN+rVV10, 8% in RPBE, 5% in rev-vdW-DF2 and 2% in HSE06. Against four of tungsten's fluorides, which also lack spin–orbit coupling, r²SCAN+rVV10 overbound by a mean 7% (0.9 eV). Removal energies haven't been checked against measurements, and aren't etch rates. They can jump by several eV between coverages, with how well the hole heals. Of about 1,600 whose remaining atoms another calculation also reached, a fifth were over 10% lower with the rest in its lowest known form. RPBE's removal energies can be far below the others'. In one test each on Si, TiN and HfO₂, relaxing the slabs in RPBE at its own volume raised them by 1, 5 and 19% (up to 0.65 eV), which closed under a fifth of that difference. A second search, twice as hard and from another seed, ended over 0.05 eV a cell above or below the first in 3 of 78 plain overlayers, and in 33 of 76 rebuilt layers. Those 33 differed by a median 3% of the mean reaction energy (0.04 eV), and four by over 10%. On the same structures and one k-point, VASP differed from our DFT code by a mean 0.7% in both 173 reaction energies (0.01 eV) and 100 removal energies (0.03 eV). Lower structures can still have been missed. A rebuilt layer's shift of levels depends on the structure that its search ended in, which all the methods share. In 76 such layers a second search moved it by a mean 22% (0.24 eV) in r²SCAN+rVV10, and by up to 2 eV, with a change of sign. It moved 78 plain overlayers' shifts by a mean 4%, and seven of those by 0.05 to 0.5 eV.", "lowest_structure_in_r²SCAN+rVV10": "Back bonds broken in the cell, besides those of the atoms that were exchanged: 18. Added atoms that lie beneath a neighbour: 9. Atoms other than H, N, O, S and halogens that lie over 1.2 Å from the starting places that they best match: 9 La (up to 4.7 Å; 6 lifted by over 1.5 Å, and at most 4.3). With so many moved, another matching of the atoms could give far fewer broken and new bonds. New bonds among the surface's own atoms: 9 La–O.", "reaction_energies_eV (negative is downhill)": [{"reaction": "O(surface) + 2 HCl(g) → 2 Cl(surface) + H₂O(g)", "mean_from_the_starting_surface": {"r²SCAN+rVV10": -2.91, "RPBE": -2.41, "rev-vdW-DF2": -2.63, "HSE06": -2.9}, "methods_on_its_sign": "they agree", "mean_from_4_to_7_in_the_cell": {"r²SCAN+rVV10": -2.71, "RPBE": -2.27, "rev-vdW-DF2": -2.41, "HSE06": -2.64}}, {"reaction": "O(surface) + Cl₂(g) → 2 Cl(surface) + 1/2 O₂(g)", "mean_from_the_starting_surface": {"r²SCAN+rVV10": -2.34, "RPBE": -1.86, "rev-vdW-DF2": -1.92, "HSE06": -2.24}, "methods_on_its_sign": "they agree"}], "taking_off_an_atom": {"about": "The energy to take one atom of the surface into the gas, alone or with ligands from within 5 Å. PET-MAD-S ranked up to 12 unlike atoms that have enough within that reach, mostly with only their own and the nearest others, and DFT relaxed what the easiest of those left behind. That had no further search, so each value is an upper bound on its reaction's energy in this cell. A lone atom was taken from a modified site. Bonds and moves are net changes, since a like atom can drop into the hole. Only these products were tried.", "from_this_surface": [{"leaves_as": "LaCl₃(g)", "its_unpaired_electrons_in_r²SCAN+rVV10": 0, "energy_eV": {"r²SCAN+rVV10": 6.36, "RPBE": 3.75, "rev-vdW-DF2": 5.83, "HSE06": 5.16}, "methods_on_the_sign": "they agree", "bonds_cut": {"La–O": 2, "La–Cl": 7}, "net_bonds_gained_by_the_rest": {"La–Cl": -1, "La–O": -1}, "its_ligands": "It had 3 of its 3 ligands already.", "atoms_tried": 6, "largest_move_of_the_rest_Å": 0.8}]}, "the_modified_layer": {"about": "All in r²SCAN+rVV10, as means over each group. For the surface's own atoms, two numbers are the values before and after the modification. Bonds are judged by distance. A back bond joins two of the starting surface's atoms, other than H and terminal groups, and counts as broken once it's 25% longer or another atom has gone into it. ICOHP (more negative for a stronger covalent bond, and not a bond energy) and the bond order ICOBI come from our DFT code's own, still provisional projection, and compare only between bonds of the same elements. Bader's charges are left out where their basins are in doubt. Löwdin's depend on the projection, and show only trends.", "added_atoms": [{"atoms": "8 Cl, bonded to 4 La, with at least one of those over 0.6 Å above it", "height_over_those_Å": 0.59, "Bader_charge_e": -0.78, "Löwdin_charge_e": -0.32, "Cl–La": {"length_Å": 3.111, "range_Å": [2.92, 3.38], "ICOHP_eV": -1.74, "ICOBI": 0.26}}, {"atoms": "4 Cl, bonded to 2 La", "height_over_those_Å": 1.15, "Bader_charge_e": -0.75, "Löwdin_charge_e": -0.38, "Cl–La": {"length_Å": 2.875, "range_Å": [2.79, 2.96], "ICOHP_eV": -3.01, "ICOBI": 0.49}}, {"atoms": "1 Cl, bonded to 5 La, with at least one of those over 0.6 Å above it", "height_over_those_Å": 0.86, "Bader_charge_e": -0.8, "Löwdin_charge_e": -0.35, "Cl–La": {"length_Å": 3.249, "range_Å": [3.07, 3.5], "ICOHP_eV": -1.36, "ICOBI": 0.2}}, {"atoms": "1 Cl, bonded to 3 La", "height_over_those_Å": 1.37, "Bader_charge_e": -0.76, "Löwdin_charge_e": -0.32, "Cl–La": {"length_Å": 2.983, "range_Å": [2.89, 3.16], "ICOHP_eV": -2.31, "ICOBI": 0.36}}], "lowest_and_highest_added_atom_over_the_starting_top_Å": [-1.59, 5.58], "mean_distance_to_the_nearest_like_added_atom_Å": {"Cl": 3.74}, "the_surface's_atoms": [{"atoms": "3 La, bonded to 1 Cl of the added atoms", "rise_Å": 0.24, "Bader_charge_e": [2.08, 2.16], "change_of_Löwdin_charge_e": 0.09, "back_bonds_an_atom": {"before": 7.0, "kept": 6.3, "broken": 0.7, "new": {"O": 0.7}}, "kept_back_bonds": {"to": "O", "length_Å": [2.502, 2.51], "ICOHP_eV": [-3.19, -2.96], "ICOBI": [0.451, 0.415]}}, {"atoms": "5 La, bonded to 2 Cl of the added atoms", "rise_Å": -0.05, "Bader_charge_e": [2.08, 2.07], "change_of_Löwdin_charge_e": -0.09, "back_bonds_an_atom": {"before": 7.0, "kept": 4.6, "broken": 0.8, "lost_in_the_exchange": 1.6}, "kept_back_bonds": {"to": "O", "length_Å": [2.424, 2.346], "ICOHP_eV": [-3.61, -4.13], "ICOBI": [0.501, 0.574]}}, {"atoms": "1 lifted La, bonded to 2 Cl of the added atoms", "rise_Å": 1.75, "Bader_charge_e": [2.09, 2.09], "change_of_Löwdin_charge_e": -0.1, "back_bonds_an_atom": {"before": 6.0, "kept": 3.0, "lost_in_the_exchange": 3.0, "new": {"O": 1.0}}, "kept_back_bonds": {"to": "O", "length_Å": [2.471, 2.339], "ICOHP_eV": [-3.69, -4.11], "ICOBI": [0.558, 0.58]}}, {"atoms": "1 La, bonded to 3 Cl of the added atoms", "rise_Å": -0.04, "Bader_charge_e": [2.08, 2.06], "change_of_Löwdin_charge_e": -0.09, "back_bonds_an_atom": {"before": 7.0, "kept": 4.0, "broken": 2.0, "lost_in_the_exchange": 1.0}, "kept_back_bonds": {"to": "O", "length_Å": [2.382, 2.328], "ICOHP_eV": [-3.83, -4.41], "ICOBI": [0.528, 0.632]}}, {"atoms": "2 lifted La, bonded to 3 Cl of the added atoms", "rise_Å": 1.7, "Bader_charge_e": [2.09, 2.1], "change_of_Löwdin_charge_e": -0.11, "back_bonds_an_atom": {"before": 6.0, "kept": 3.0, "broken": 1.0, "lost_in_the_exchange": 2.0, "new": {"O": 0.5}}, "kept_back_bonds": {"to": "O", "length_Å": [2.473, 2.333], "ICOHP_eV": [-3.68, -4.19], "ICOBI": [0.557, 0.596]}}, {"atoms": "3 La, bonded to 4 Cl of the added atoms", "rise_Å": 0.36, "Bader_charge_e": [2.09, 2.09], "change_of_Löwdin_charge_e": -0.12, "back_bonds_an_atom": {"before": 6.0, "kept": 2.3, "broken": 1.0, "lost_in_the_exchange": 2.7, "new": {"O": 1.7}}, "kept_back_bonds": {"to": "O", "length_Å": [2.507, 2.303], "ICOHP_eV": [-3.44, -4.61], "ICOBI": [0.523, 0.671]}}, {"atoms": "3 lifted La, bonded to 4 Cl of the added atoms", "rise_Å": 4.28, "Bader_charge_e": [2.09, 2.1], "change_of_Löwdin_charge_e": -0.07, "back_bonds_an_atom": {"before": 6.0, "kept": 2.3, "broken": 1.7, "lost_in_the_exchange": 2.0}, "kept_back_bonds": {"to": "O", "length_Å": [2.561, 2.287], "ICOHP_eV": [-3.06, -4.78], "ICOBI": [0.472, 0.709]}}], "broken_back_bonds_in_the_cell": 18}, "levels_eV": {"about": "The edges are the highest filled and lowest empty levels on the mesh, from the vacuum over the top face. The whole slab's are often states of its untreated back, so the upper half's take only levels with a third or more of their weight above about the starting slab's middle, and can jump by 1 eV or more as a level crosses that share. They are a thin slab's, which may be surface states, and aren't the bulk's ionisation energy or electron affinity.", "edges": {"r²SCAN+rVV10": {"before": {"whole_slab": [-5.77, -1.34], "upper_half": [-5.77, -1.35]}, "after": {"whole_slab": [-6.95, -2.62], "upper_half": [-7.1, -2.62]}}, "HSE06": {"before": {"whole_slab": [-6.39, -1.05], "upper_half": [-6.39, -1.05]}, "after": {"whole_slab": [-7.59, -2.28], "upper_half": [-7.86, -2.28]}}}, "rise_of_the_vacuum_level_over_the_held_atoms'_potential": {"r²SCAN+rVV10": 1.19, "RPBE": 1.26, "rev-vdW-DF2": 1.12, "HSE06": 1.21}}, "other_structures": {"others_that_r²SCAN+rVV10_relaxed_to_within_0.01_to_0.2_eV_a_cell": 3}, "structure": {"about": "Relaxed in r²SCAN+rVV10, in Cartesian Å, and without its 45 deepest atoms.", "cell": [[11.786, 0.0, 0.0], [-5.893, 10.207, 0.0], [0.0, 0.0, 30.0]], "added": ["Cl 3.90 4.21 17.86", "Cl 7.85 4.29 17.84", "Cl -0.02 1.32 16.43", "Cl 0.04 4.73 14.61", "Cl 3.90 4.89 14.30", "Cl 7.86 4.96 14.30", "Cl -0.05 9.17 13.83", "Cl 3.99 9.17 13.78", "Cl 0.00 6.29 10.88", "Cl 7.86 6.35 10.84", "Cl 3.92 6.33 10.84", "Cl -2.02 9.92 10.73", "Cl 5.93 9.90 10.72", "Cl 1.96 9.97 10.68"], "others": ["La 5.89 3.12 15.96", "La 9.56 3.15 15.95", "La 2.22 3.07 15.94", "O 7.83 1.92 15.68", "O 3.98 1.87 15.67", "O 9.87 2.29 13.80", "O 1.91 2.12 13.79", "O 5.89 2.31 13.70", "La 7.85 1.03 13.45", "La 4.01 1.10 13.41", "La -0.08 1.07 13.28", "La 1.97 3.91 12.03", "La -1.99 3.96 12.02", "La 5.91 3.95 12.02", "O 7.89 2.75 11.74", "O 3.91 2.74 11.73", "O -0.02 2.73 11.72", "O 1.95 3.55 9.78", "O -1.97 3.55 9.77", "O 5.89 3.54 9.76", "La 7.86 2.39 8.93", "La 3.92 2.39 8.93", "La -0.01 2.39 8.91", "La 0.00 9.09 8.66", "La 3.92 9.08 8.66", "La -3.93 9.08 8.64", "La 1.96 5.60 8.62", "La -1.97 5.60 8.61", "La 5.89 5.59 8.61", "O 9.83 1.04 8.15", "O 5.88 1.05 8.15", "O 1.96 1.05 8.14", "O 1.96 7.96 8.06", "O 5.89 7.95 8.06", "O -1.96 7.95 8.06", "O 3.92 4.58 7.96", "O 7.86 4.58 7.96", "O 0.00 4.58 7.95"]}, "run_times": ["r²SCAN+rVV10 relaxation of the starting surface in our DFT code, with other functionals' single points (90 atoms): 2,592 s on 16 vCPUs (Intel Xeon).", "r²SCAN+rVV10 relaxations of a gas in our DFT code, with other functionals' single points, 5 runs (2 to 4 atoms): 93 to 800 s each on 8 vCPUs (AMD EPYC, Intel Xeon).", "relaxations with the treatment undone, on the learned potential PET-MAD-S (1.6): 94 s on 16 vCPUs (AMD EPYC).", "HSE06 single points in our DFT code, from r²SCAN+rVV10's states, 2 runs (90 to 97 atoms): 48 to 91 s each on one H100.", "basin hopping on the learned potentials PET-MAD-XS and PET-MAD-S (1.6), 3 runs (97 atoms): 1,611 to 3,319 s each on 16 vCPUs (AMD EPYC, Intel Xeon).", "random changes to structures, with no calculation, 2 runs: 5 to 6 s each on 4 vCPUs (AMD EPYC).", "relaxations with a learned potential, and not DFT, 4 runs (97 atoms): 2 to 27 s each on one shared H100.", "r²SCAN+rVV10 relaxations of a coverage's candidates in our DFT code, with other functionals' single points (97 atoms): 9,955 s on 16 vCPUs (Intel Xeon).", "r²SCAN+rVV10 relaxations of the surfaces that products leave behind, in our DFT code, with other functionals' single points (93 atoms): 1,826 s on 16 vCPUs (Intel Xeon)."]}